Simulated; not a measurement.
{"formula": "CuGa3As2Se2", "space_group": "P-4m2", "property": "relaxed structure and formation energy", "method": {"name": "r²SCAN", "program": "dft", "known_error": "On compounds other than oxides and halides in our tests, it missed measured formation enthalpies by 0.06 eV per atom and volumes by 1.6% on average. Its competing phases and elements may have used one too. Put on one zero, their energies agreed within 0.13 meV per atom in nine of ten, but about one magnetic run in fifty ended in another state."}, "notes": ["A learned potential took the relaxation's first steps, and DFT finished it. No distortion of lower symmetry was looked for, except any that an order of spins or orbitals brings, so the crystal may be unstable against one.", "The hull is built from a list of measured and predicted phases of these elements, in the same method. Most of those were relaxed by a learned potential and then loosely by DFT, which in a few left the potential's cell as it was.", "In our tests the cohesive energies of 22 transition metals missed by 0.4 eV per atom on average, and a compound carries its elements' errors in proportion.", "A label such as Ga1 counts that element's sites, in the structure's order.", "Our list of phases has no other structure of this formula, so none was compared.", "r²SCAN puts Cu's and Ag's filled d levels too high, so such a compound's gap is typically 0.6 to 1.1 eV too narrow, and can close."], "caution": "Some of these results are doubtful; see the notes after them.", "values": {"formation_energy_eV_per_atom": -0.505, "energy_above_hull_meV_per_atom": 9, "cohesive_energy_eV_per_atom": 3.41, "band_gap_eV": 0.3, "gap_is_direct": true, "least_direct_gap_eV": 0.3, "density_g_per_cm3": 5.4, "volume_Å3_per_atom": 22.3, "magnetic_order": "none", "dimensions_of_bonding": 3, "is_polar": false, "nearest_neighbours_Å": {"Cu–Se": 2.4, "Ga–As": 2.44}, "neighbours": {"Cu": "4 Se at 2.40 Å [CuSe₄ tetrahedron]", "Ga1": "4 As at 2.45 Å [GaAs₄ tetrahedron]", "Ga2": "2 As at 2.44 Å and 2 Se at 2.46 Å [GaAs₂Se₂ tetrahedron]", "As": "4 Ga (2 at 2.44 and 2 at 2.45 Å)", "Se": "2 Cu at 2.40 Å and 2 Ga at 2.46 Å"}, "shortest_distances_of_other_pairs_Å": {"Cu–Ga": 3.97, "Cu–Cu": 3.98, "Ga–Ga": 3.98}, "lowest_mixture_of_other_formulas": [{"formula": "GaAs", "space_group": "F-43m", "share_of_atoms": 0.5, "formation_energy_eV_per_atom": -0.454, "structure_is_from": "the Materials Project"}, {"formula": "CuGaSe2", "space_group": "I-42d", "share_of_atoms": 0.5, "formation_energy_eV_per_atom": -0.575, "structure_is_from": "the Materials Project"}], "energy_above_that_mixture_meV_per_atom": 9}, "structure": {"cell": {"a": 3.976, "c": 11.282}, "sites": [["Cu", "1a", 0, 0, 0], ["Ga", "1d", 0, 0, 0.5], ["Ga", "2f", 0.5, 0.5, 0.2484], ["As", "2g", 0, 0.5, 0.3737], ["Se", "2g", 0, 0.5, 0.8801]], "relaxed_in": "r²SCAN", "before_relaxation": {"source": "a calculated one, made by putting other elements into a structure from the Materials Project or the Crystallography Open Database and relaxing it with the learned potential PET-OMat", "space_group": "P-4m2", "cell": {"a": 4.052, "c": 11.341}, "sites": [["Cu", "1a", 0, 0, 0], ["Ga", "1d", 0, 0, 0.5], ["Ga", "2f", 0.5, 0.5, 0.2472], ["As", "2g", 0, 0.5, 0.3724], ["Se", "2g", 0, 0.5, 0.8822]]}}, "notes_on_the_results": {"notes": ["With a gap as narrow as this crystal's, r²SCAN can put the wrong valley lowest, as it does in Ge.", "Through its 4 Se, Cu shares corners with 4 Cu (Cu–Se–Cu 112°) and 8 Ga. Through its 4 As, Ga1 shares corners with 12 Ga (Ga–As–Ga 109 to 110°). Through its 2 As and 2 Se, Ga2 shares corners with 4 Cu and 8 Ga (Ga–As/Se–Ga 108 to 110°).", "The formation energy is relative to fcc Cu, α-Ga, black As (not its usual form) and trigonal Se.", "No moments survive from a start with parallel spins.", "The band gap is direct, at Γ."]}, "run_times": {"relaxation_and_ground_state": ["The learned potential PET-MAD, first guess at the structure, which DFT may not use (8 atoms): 15 s on 4 vCPUs (Intel Xeon).", "r²SCAN single point, 5 runs (8 atoms): from 10 s (200 k-points) to 21 s (100 k-points, spin-polarised, light settings) on 4 vCPUs, summing to 83 s.", "r²SCAN relaxation (8 atoms, 100 k-points, 5 steps): 13 s on 4 vCPUs (AMD EPYC).", "r²SCAN single point with band energies, 3 runs (8 atoms, 128 k-points): from 7 s (bands at 3 k-points) to 35 s (bands at 85 k-points) on 4 vCPUs, summing to 59 s.", "Together these used 11 vCPU-minutes."]}}